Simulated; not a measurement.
{"property": "formation energy and charge levels of a defect in a 2D semiconductor or insulator", "host": "monolayer MoS₂ (2H)", "formula": "MoS2", "defect": "a vacancy on a site of Mo beside O on a site of S", "symbol": "v_Mo–O_S", "series": ["Atoms on a site of Mo, beside O on a site of S, in monolayer MoS₂, with what is put in changing", "Monolayers with a vacancy on the site of a cation beside O on the site of an anion, with the host changing"], "method": "Plane-wave PAW DFT in our DFT code, on a free-standing monolayer that repeats only in its plane, with no symmetry and no vibrations. r²SCAN+rVV10 made 113 rough relaxations in a cell of 48 sites at one k-point, from different sites, remade bonds, random moves and net spins, and from the lowest neutral shapes among 120 relaxations in the learned potential PET-MAD and in another. r²SCAN+rVV10 relaxed the lowest few at each charge in the main cell of 108 sites at Γ, and HSE06, which has no dispersion here, relaxed the lowest few of those, and each charge's shape at the next. r²SCAN+rVV10 also tried HSE06's lowest. rev-vdW-DF2 relaxed only r²SCAN+rVV10's lowest, or failing that HSE06's. Each of these three functionals has its own lattice, which is held. Forces were brought under 0.025 eV/Å. The charges from −2 to +2 were tried. The screened hybrid is a single point on HSE06's structure. It is r²SCAN with a share of exact exchange that follows the sheet's calculated screening, from 6% at short range to 100% at long range. Spin–orbit coupling is only in the values that name it, which are single points with any moment along the normal. Each listed charge's lowest state in the main cell was tested by our DFT code's search for lower electronic states. A charged cell is corrected to a lone defect by our own form of the dielectric-slab correction (after Komsa and others, Phys. Rev. X 4, 031044), with r²SCAN+rVV10's static polarisabilities and the far atoms' potentials.", "lab_check_and_known_error": "This kind missed its lab check for levels, sites and ionisation energies, and passed it for the type of doping. The levels were measured by tunnelling in Mo and W dichalcogenides on substrates, while these sheets are free, and are themselves uncertain by 0.1 to 0.35 eV. With spin–orbit shifts added, HSE06's one-electron levels missed 21 measured depths by 0.30 eV on average (14% of the gap, against a mark of 10%), mostly by being shallower, and ordered 87% of clearly different pairs rightly. Its charge transition levels missed 12 by 0.29 eV (15%), the screened hybrid's by 0.27 (14%), and both ordered only 55% rightly. HSE06 had the measured type of doping in 24 of 26 cases, and the site, shape or spin in 10 of 14, some of them measured on thicker crystals, and two hosts' ionisation energies missed by 3% on average. Before doubtful measurements were set aside those were 25 of 29, 10 of 15 and, for three hosts, 6%. No formation energy was checked against a measurement. In r²SCAN+rVV10, and mostly in Mo and W dichalcogenides, a cell about twice as large moved formation energies and levels by 0.02 eV on average (under 1% of the mean energy or gap), though a shallow carrier's can move by 0.2. In that functional VASP repeated 49 formation energies to 0.02 eV on average (0.7% of their mean size), and 99 levels to under 0.01 eV (0.3% of the gap). In 59 cases from across this kind, a search with three times the starts found an HSE06 state that was over 0.1 eV lower (4% of a typical gap) at 10 of 195 charges, by up to 0.85 eV, though at none in a Mo or W dichalcogenide.", "definitions": "A defect counts as named while its guests stay near their sites and no other atom leaves its own by most of a bond. Other defects of the same atoms, such as swaps, weren't searched in full. Charge transition levels are thermodynamic, between the lowest shapes and spins found at each charge, and include the weakly screened energy of charging a sheet in vacuum. Of the band gaps, only the screened hybrid's and G₀W₀'s have that energy too, so a level just beyond another method's edge (a negative depth) can be inside a free sheet's gap. The screened hybrid's depths can be a few tenths of an eV too large, as its gap is mostly wider than G₀W₀'s and lacks spin–orbit coupling. A substrate or a dielectric would narrow the gap, and make donors and acceptors shallower. A carrier spreads over the cell if its mean weight on the outer half of the atoms is over 60% of that on all. A charge that is only such a carrier isn't counted, and a method that doesn't hold a charge has no value for its levels. A defect that is positive at mid-gap acts as a donor, and one that is negative as an acceptor, while a neutral one may still be a deep trap. There two charges are given where a level lies within 0.1 eV, and a neutral defect's spread carrier counts as given up. The screening length is 2π times the in-plane polarisability. One-electron levels are Kohn–Sham eigenvalues above that method's valence band, aligned by the far atoms with no charge correction. They're among the ten bands on either side of the last filled one, less those that spread over the cell. Without spin or spin–orbit coupling each holds two electrons. HSE06's solid reservoirs have r²SCAN+rVV10's cells, which are scaled to its own minimum unless they hold layers, chains or molecules. In a limit that is rich in one of the host's elements, the monolayer sets the other's, and no further compound is considered. A method in which the monolayer is unstable against its elements has no such limits. Heights count from the bent sheet, and nearest atoms are in Å from the defect's middle, with z along the normal. Moments are Hirshfeld's. A small v is a vacancy.", "notes": ["v_Mo–O_S(+1) is counted, in r²SCAN+rVV10 and the runs that start from it, with a net spin of 1 μB and another shape. There: One O lies 0.49 Å inwards and 0.29 Å sideways from a site of S, with 2 Mo at 1.94 Å. A site of Mo is empty, and around it S–S is 3.04 (×2), 3.09, 3.18 and 3.31 (×2) Å, against 3.11 and 3.17 Å in the perfect sheet. The two sites are 2.40 Å apart.", "v_Mo–O_S(+1) has another spin within 0.05 eV in HSE06, so its spin is undecided.", "v_Mo–O_S(0) has another spin within 0.05 eV in HSE06, so its spin is undecided.", "v_Mo–O_S(0) has opposed moments in HSE06, which favours them, so it may be a broken-symmetry stand-in for the true spin state. Its largest moment is 0.5 μB there, and 0.0 in r²SCAN+rVV10.", "In r²SCAN+rVV10 the level to the charge +2 lies well inside the valence band, and isn't listed.", "In HSE06 the charge +1 is stable over less than 0.15 eV, which is within the method's error.", "In HSE06 the charge -2 is stable over less than 0.15 eV, which is within the method's error."], "host_values": {"lattice_constants_Å": {"HSE06": [3.15], "r²SCAN+rVV10": [3.172], "rev-vdW-DF2": [3.17]}, "bonds_in_HSE06_Å": {"Mo–S": [2.39]}, "band_gap_eV": {"HSE06": 2.22, "screened hybrid": 2.75, "r²SCAN+rVV10": 1.77, "rev-vdW-DF2": 1.73, "r²SCAN+rVV10 with spin–orbit coupling": 1.73, "G₀W₀ from r²SCAN, on HSE06's structure": 2.49}, "valence_band_from_the_vacuum_eV": {"HSE06": -6.38, "screened hybrid": -6.66, "r²SCAN+rVV10": -6.16, "rev-vdW-DF2": -6.16, "r²SCAN+rVV10 with spin–orbit coupling": -6.12}, "static_screening_length_in_r²SCAN+rVV10_Å": 42.2, "formation_energy_eV_per_formula_unit": {"HSE06": -2.92, "r²SCAN+rVV10": -2.78, "rev-vdW-DF2": -2.68}}, "formation_energy_when_neutral_eV": {"from O₂ gas, bcc Mo and α-S": {"HSE06": 6.57, "r²SCAN+rVV10": 5.8, "rev-vdW-DF2": 5.47}, "on the two limits": "They are lower bounds, since a guest's own compounds with the host's elements may form first, which can raise them by several eV.", "Mo-rich, with O from O₂ gas": {"HSE06": 5.11, "r²SCAN+rVV10": 4.42, "rev-vdW-DF2": 4.13}, "S-rich, with O from O₂ gas": {"HSE06": 3.65, "r²SCAN+rVV10": 3.03, "rev-vdW-DF2": 2.79}}, "energy_to_part_it_into_its_two_neutral_defects_eV": {"HSE06": 0.44, "r²SCAN+rVV10": 0.36, "rev-vdW-DF2": 0.28}, "charge_with_the_Fermi_level_at_mid_gap": {"HSE06": "0 or -1", "screened hybrid": "0", "r²SCAN+rVV10": "0 or -1", "rev-vdW-DF2": "0"}, "charges_stable_within_the_gap": {"HSE06": [1, 0, -1, -2], "screened hybrid": [1, 0, -1, -2]}, "charge_transition_levels": [{"transition": "(+1/0)", "caution": "Some of these results are doubtful; see the notes after them.", "from_the_vacuum_eV": {"HSE06": -6.36, "screened hybrid": -6.45, "r²SCAN+rVV10": -6.24, "rev-vdW-DF2": -6.2, "r²SCAN+rVV10 with spin–orbit coupling": -6.24}, "above_the_valence_band_eV": {"HSE06": 0.01, "screened hybrid": 0.21, "r²SCAN+rVV10": -0.08, "rev-vdW-DF2": -0.04, "r²SCAN+rVV10 with spin–orbit coupling": -0.11}, "below_the_conduction_band_eV": {"HSE06": 2.21, "screened hybrid": 2.54, "r²SCAN+rVV10": 1.85, "rev-vdW-DF2": 1.76, "r²SCAN+rVV10 with spin–orbit coupling": 1.84}, "notes_on_the_results": {"caution": ["At the charge +1, r²SCAN+rVV10 has another shape or spin than HSE06, and rev-vdW-DF2 starts from that."]}}, {"transition": "(0/-1)", "from_the_vacuum_eV": {"HSE06": -5.22, "screened hybrid": -5.18, "r²SCAN+rVV10": -5.2, "rev-vdW-DF2": -5.17, "r²SCAN+rVV10 with spin–orbit coupling": -5.19}, "above_the_valence_band_eV": {"HSE06": 1.16, "screened hybrid": 1.48, "r²SCAN+rVV10": 0.96, "rev-vdW-DF2": 0.99, "r²SCAN+rVV10 with spin–orbit coupling": 0.93}, "below_the_conduction_band_eV": {"HSE06": 1.06, "screened hybrid": 1.27, "r²SCAN+rVV10": 0.8, "rev-vdW-DF2": 0.73, "r²SCAN+rVV10 with spin–orbit coupling": 0.8}}, {"transition": "(-1/-2)", "from_the_vacuum_eV": {"HSE06": -4.26, "screened hybrid": -4.26, "r²SCAN+rVV10": -4.26, "rev-vdW-DF2": -4.32, "r²SCAN+rVV10 with spin–orbit coupling": -4.26}, "above_the_valence_band_eV": {"HSE06": 2.12, "screened hybrid": 2.4, "r²SCAN+rVV10": 1.9, "rev-vdW-DF2": 1.84, "r²SCAN+rVV10 with spin–orbit coupling": 1.87}, "below_the_conduction_band_eV": {"HSE06": 0.1, "screened hybrid": 0.35, "r²SCAN+rVV10": -0.13, "rev-vdW-DF2": -0.11, "r²SCAN+rVV10 with spin–orbit coupling": -0.14}}], "agreement_of_the_methods": "HSE06, r²SCAN+rVV10 and rev-vdW-DF2 agree on the sign of the formation energy from the elements, and span 1.10 eV, or 17% of the largest. HSE06, screened hybrid, r²SCAN+rVV10 and rev-vdW-DF2 agree on its charge at mid-gap, though a level lies close to there. From the vacuum, the 4 functionals' (+1/0) levels span 0.25 eV, or 11% of HSE06's gap. From the vacuum, the 4 functionals' (0/-1) levels span 0.05 eV, or 2% of HSE06's gap. From the vacuum, the 4 functionals' (-1/-2) levels span 0.06 eV, or 3% of HSE06's gap.", "states": [{"charge": 1, "method": "HSE06", "net_spin_μB": 3, "structure": "One O lies 0.55 Å inwards and 0.28 Å sideways from a site of S, with 2 Mo at 1.89 and 1.98 Å. A site of Mo is empty, and around it S–S is 2.05, 2.92 (×2), 2.95, 3.17 and 3.48 Å, against 3.09 and 3.15 Å in the perfect sheet. The two sites are 2.39 Å apart. Of the host's atoms, these have drawn together: S–S from 3.09 to 2.05 Å.", "largest_moments_μB": ["Mo 0.60", "Mo 0.51", "S 0.48", "S 0.45", "Mo 0.25", "Mo 0.25", "S 0.06"], "Bader_charges_e": ["O -1.00"], "one_electron_levels_in_the_gap_eV": {"HSE06": ["1.12: up, empty, 64% on Mo, 32% on S", "1.90: up, empty, 76% on Mo, 23% on S", "0.75: down, empty, 53% on S, 46% on Mo", "0.79: down, empty, 68% on S, 31% on Mo", "1.27: down, empty, 65% on Mo, 33% on S", "1.51: down, empty, 59% on Mo, 38% on S"], "r²SCAN+rVV10 with spin–orbit coupling": ["0.39 (×3): empty", "0.56: empty", "0.63: empty", "0.97 (×2): empty"]}, "charge_correction_eV": 0.76, "nearest_atoms": ["O 0.01 1.05 0.93", "S 1.21 -1.73 0.94", "S 1.28 -1.80 -1.11", "Mo -1.42 1.75 -0.10", "Mo 1.51 1.77 -0.14", "S -1.64 -2.02 -1.45", "S -1.65 -2.01 1.46", "S 0.02 1.02 -1.82", "S -1.54 3.52 1.48", "S 1.55 3.52 1.48", "S -3.02 0.75 1.48", "S 3.06 0.82 1.48", "Mo -3.23 -1.11 -0.01", "Mo 1.58 -3.90 0.00", "Mo 3.26 -0.99 -0.04", "Mo -1.66 -3.89 0.00", "Mo 0.00 4.46 -0.07"], "next_states_found": [{"higher_by_eV": {"HSE06": 0.03}, "net_spin_μB": 1, "structure": "One O lies 0.55 Å inwards and 0.31 Å sideways from a site of S, with 2 Mo at 1.91 and 1.94 Å. A site of Mo is empty, and around it S–S is 2.07, 2.99 (×2), 3.11, 3.20 and 3.53 Å, against 3.09 and 3.15 Å in the perfect sheet. The two sites are 2.38 Å apart. Of the host's atoms, these have drawn together: S–S from 3.09 to 2.07 Å."}, {"higher_by_eV": {"HSE06": 0.1}, "net_spin_μB": 1, "structure": "One O lies 0.48 Å inwards and 0.31 Å sideways from a site of S, with 2 Mo at 1.93 Å. A site of Mo is empty, and around it S–S is 3.01 (×2), 3.08, 3.18 and 3.32 (×2) Å, against 3.09 and 3.15 Å in the perfect sheet. The two sites are 2.38 Å apart."}]}, {"charge": 0, "method": "HSE06", "net_spin_μB": 0, "structure": "One S lies 0.09 Å along the normal and 0.96 Å sideways from a site of Mo, with 1 S at 2.02 Å and 2 Mo at 2.42 Å. From it, that site's other neighbours are 3 S at 2.97, 3.00 and 3.25 Å. One O lies 0.53 Å inwards and 0.29 Å sideways from a site of S, with 2 Mo at 1.88 and 1.98 Å. A site of S is empty, and around it Mo–Mo is 3.13 Å, against 3.15 Å in the perfect sheet.", "largest_moments_μB": ["Mo -0.48", "Mo 0.48", "Mo 0.11", "Mo -0.10"], "Bader_charges_e": ["S -0.26", "O -0.99"], "one_electron_levels_in_the_gap_eV": {"HSE06": ["0.04: up, filled, 59% on Mo, 40% on S", "1.22: up, empty, 66% on Mo, 32% on S", "1.53: up, empty, 62% on Mo, 36% on S", "1.23: down, empty, 66% on Mo, 31% on S", "1.56: down, empty, 63% on Mo, 35% on S"], "r²SCAN+rVV10 with spin–orbit coupling": ["0.04 (×2): filled", "0.79 (×2): empty", "0.91 (×2): empty"]}, "nearest_atoms": ["S 0.03 -0.73 -0.02", "O -0.80 1.87 0.93", "Mo -2.22 2.57 -0.10", "Mo 0.69 2.56 -0.17", "S 0.86 -1.20 -1.80", "Mo 2.40 -0.29 -0.20", "Mo 0.84 -3.00 -0.18", "S -2.45 -1.18 1.54", "S -2.49 -1.22 -1.57", "S -0.79 1.84 -1.84", "S 0.75 4.30 1.47", "S -2.34 4.34 1.49", "S -3.79 1.57 1.49", "S 2.19 1.51 1.40", "S -0.75 -3.79 1.46", "S 3.86 -1.15 1.44", "S 2.34 -3.82 1.45", "Mo -3.96 -0.33 0.02", "Mo -2.42 -2.99 -0.05", "Mo -0.79 5.27 -0.07", "S -0.85 -3.90 -1.62", "S 2.33 1.63 -1.66"], "next_states_found": [{"higher_by_eV": {"HSE06": 0.04}, "net_spin_μB": 0, "structure": "One O lies 0.54 Å inwards and 0.29 Å sideways from a site of S, with 2 Mo at 1.90 and 1.97 Å. A site of Mo is empty, and around it S–S is 2.04, 2.99 (×2), 3.12 (×2) and 3.54 Å, against 3.09 and 3.15 Å in the perfect sheet. The two sites are 2.38 Å apart. Of the host's atoms, these have drawn together: S–S from 3.09 to 2.04 Å. Its moments are opposed (a broken-symmetry state), so this isn't a true gap between multiplets."}, {"higher_by_eV": {"HSE06": 0.05}, "net_spin_μB": 2, "structure": "One O lies 0.55 Å inwards and 0.30 Å sideways from a site of S, with 2 Mo at 1.90 and 1.96 Å. A site of Mo is empty, and around it S–S is 2.05, 3.00 (×2), 3.12, 3.15 and 3.55 Å, against 3.09 and 3.15 Å in the perfect sheet. The two sites are 2.39 Å apart. Of the host's atoms, these have drawn together: S–S from 3.09 to 2.05 Å."}]}, {"charge": -1, "method": "HSE06", "net_spin_μB": 1, "structure": "One O lies 0.56 Å inwards and 0.30 Å sideways from a site of S, with 2 Mo at 1.91 and 1.95 Å. A site of Mo is empty, and around it S–S is 2.03, 2.92 (×2), 3.06, 3.11 and 3.53 Å, against 3.09 and 3.15 Å in the perfect sheet. The two sites are 2.39 Å apart. Of the host's atoms, these have drawn together: S–S from 3.09 to 2.03 Å.", "largest_moments_μB": ["Mo 0.58", "Mo 0.18", "Mo 0.17", "Mo -0.08", "Mo -0.06"], "Bader_charges_e": ["O -1.00"], "one_electron_levels_in_the_gap_eV": {"HSE06": ["0.18: up, filled, 64% on Mo, 35% on S", "0.27: up, filled, 86% on S, 14% on Mo", "0.44: up, filled, 62% on Mo, 37% on S", "1.56: up, empty, 62% on Mo, 34% on S", "0.35: down, filled, 87% on S, 12% on Mo", "0.48: down, filled, 65% on Mo, 34% on S", "1.36: down, empty, 63% on Mo, 35% on S", "1.73: down, empty, 60% on Mo, 36% on S"], "r²SCAN+rVV10 with spin–orbit coupling": ["0.01: filled", "0.20: filled", "0.24: filled", "0.30: filled", "0.42 (×2): filled", "0.88: empty", "1.11: empty", "1.21: empty"]}, "charge_correction_eV": 0.75, "nearest_atoms": ["O 0.02 1.06 0.92", "S 1.16 -1.69 0.96", "S 1.19 -1.75 -1.07", "Mo -1.44 1.73 -0.11", "Mo 1.49 1.78 -0.15", "S -1.66 -2.05 -1.53", "S -1.67 -2.04 1.53", "S 0.03 1.03 -1.84", "S 1.54 3.53 1.47", "S -1.55 3.50 1.48", "S -3.00 0.74 1.48", "S 3.03 0.82 1.47", "Mo -3.16 -1.15 -0.01", "Mo 1.51 -3.87 0.00", "Mo -1.62 -3.86 0.00", "Mo 3.22 -1.01 -0.05", "Mo -0.01 4.46 -0.07"], "next_states_found": [{"higher_by_eV": {"HSE06": 0.04}, "net_spin_μB": 1, "structure": "One S lies 0.29 Å along the normal and 1.04 Å sideways from a site of Mo, with 1 S at 2.02 Å and 2 Mo at 2.39 and 2.41 Å. From it, that site's other neighbours are 3 S at 2.96, 3.13 and 3.37 Å. One O lies 0.54 Å inwards and 0.28 Å sideways from a site of S, with 2 Mo at 1.88 and 1.98 Å. A site of S is empty, and around it Mo–Mo is 3.25 Å, against 3.15 Å in the perfect sheet."}, {"higher_by_eV": {"HSE06": 0.05}, "net_spin_μB": 1, "structure": "One S lies 0.25 Å along the normal and 1.03 Å sideways from a site of Mo, with 1 S at 2.02 Å and 2 Mo at 2.40 and 2.42 Å. From it, that site's other neighbours are 3 S at 2.96 and 3.12 (×2) Å. One O lies 0.56 Å inwards and 0.28 Å sideways from a site of S, with 2 Mo at 1.92 Å. A site of S is empty, and around it Mo–Mo is 3.24 Å, against 3.15 Å in the perfect sheet."}]}, {"charge": -2, "method": "HSE06", "net_spin_μB": 0, "structure": "One O lies 0.58 Å inwards and 0.24 Å sideways from a site of S, with 2 Mo at 1.87 and 2.00 Å. A site of Mo is empty, and around it S–S is 2.02, 2.92 (×2), 3.05, 3.07 and 3.54 Å, against 3.09 and 3.15 Å in the perfect sheet. The two sites are 2.39 Å apart. Of the host's atoms, these have drawn together: S–S from 3.09 to 2.02 Å.", "Bader_charges_e": ["O -1.00"], "one_electron_levels_in_the_gap_eV": {"HSE06": ["0.04: filled, 56% on Mo, 40% on S", "0.11: filled, 59% on S, 32% on Mo, 9% on O", "0.42: filled, 85% on S, 15% on Mo", "0.51: filled, 64% on Mo, 35% on S", "0.74: filled, 61% on Mo, 38% on S", "1.86: empty, 60% on Mo, 36% on S"], "r²SCAN+rVV10 with spin–orbit coupling": ["0.06 (×2): filled", "0.14 (×2): filled", "0.40 (×2): filled", "0.49 (×2): filled", "0.72 (×2): filled", "1.37 (×2): empty"]}, "charge_correction_eV": 3.02, "nearest_atoms": ["O 0.03 1.03 0.89", "S 1.14 -1.65 0.94", "S 1.16 -1.70 -1.08", "Mo -1.38 1.75 -0.11", "Mo 1.56 1.77 -0.14", "S -1.70 -2.04 -1.53", "S -1.70 -2.03 1.54", "S 0.04 1.03 -1.83", "S -2.98 0.75 1.47", "S 1.55 3.54 1.47", "S -1.54 3.52 1.49", "S 3.06 0.85 1.49", "Mo -3.18 -1.15 0.00", "Mo 1.49 -3.83 -0.01", "Mo 3.18 -0.92 -0.06", "Mo -1.63 -3.85 0.01", "Mo -0.01 4.48 -0.07"], "next_states_found": [{"higher_by_eV": {"HSE06": 0.33}, "net_spin_μB": 0, "structure": "One O lies 0.56 Å inwards and 0.30 Å sideways from a site of S, with 2 Mo at 1.92 Å. A site of Mo is empty, and around it S–S is 3.04 (×2), 3.17, 3.20 and 3.44 (×2) Å, against 3.09 and 3.15 Å in the perfect sheet. The two sites are 2.39 Å apart."}, {"higher_by_eV": {"HSE06": 0.36}, "net_spin_μB": 2, "structure": "One O lies 0.55 Å inwards and 0.26 Å sideways from a site of S, with 2 Mo at 1.92 Å. A site of Mo is empty, and around it S–S is 3.08 (×2), 3.30, 3.33 and 3.41 (×2) Å, against 3.09 and 3.15 Å in the perfect sheet. The two sites are 2.39 Å apart."}]}], "lowest_neutral_shapes_of_the_search": [{"method": "r²SCAN+rVV10, roughly, in the small cell", "above_the_lowest_eV": 0.0, "net_spin_μB": 0, "structure": "One S lies 0.10 Å along the normal and 0.95 Å sideways from a site of Mo, with 1 S at 2.03 Å and 2 Mo at 2.44 Å. From it, that site's other neighbours are 3 S at 2.96 (×2) and 3.22 Å. One O lies 0.52 Å inwards and 0.27 Å sideways from a site of S, with 2 Mo at 1.89 and 2.00 Å. A site of S is empty, and around it Mo–Mo is 3.14 Å, against 3.17 Å in the perfect sheet."}, {"method": "r²SCAN+rVV10, roughly, in the small cell", "above_the_lowest_eV": 0.03, "net_spin_μB": 0, "structure": "One S lies 0.94 Å sideways from a site of Mo, with 1 S at 2.03 Å and 2 Mo at 2.44 Å. From it, that site's other neighbours are 3 S at 2.98 (×2) and 3.16 Å. One O lies 0.54 Å inwards and 0.27 Å sideways from a site of S, with 2 Mo at 1.93 and 1.96 Å. A site of S is empty, and around it Mo–Mo is 3.12 Å, against 3.17 Å in the perfect sheet."}, {"method": "r²SCAN+rVV10, roughly, in the small cell", "above_the_lowest_eV": 0.16, "net_spin_μB": 0, "structure": "One O lies 0.45 Å inwards and 0.30 Å sideways from a site of S, with 2 Mo at 1.94 Å. A site of Mo is empty, and around it S–S is 3.10, 3.12, 3.21, 3.24, 3.29 and 3.34 Å, against 3.11 and 3.17 Å in the perfect sheet. The two sites are 2.41 Å apart."}, {"method": "r²SCAN+rVV10, roughly, in the small cell", "above_the_lowest_eV": 0.19, "net_spin_μB": 2, "structure": "One O lies 0.55 Å inwards and 0.26 Å sideways from a site of S, with 2 Mo at 1.91 and 1.98 Å. A site of Mo is empty, and around it S–S is 2.06, 3.00 (×2), 3.12 (×2) and 3.48 Å, against 3.11 and 3.17 Å in the perfect sheet. The two sites are 2.40 Å apart. Of the host's atoms, these have drawn together: S–S from 3.11 to 2.06 Å."}], "run_times": ["r²SCAN+rVV10 single point in our DFT code (48 atoms): 16 s on 4 vCPUs (AMD EPYC).", "r²SCAN+rVV10 rough relaxations of the search, up to eight in turn, in our DFT code, 22 runs (47 atoms): 63 to 977 s each on 4 vCPUs (AMD EPYC, Intel Xeon).", "relaxations with a learned potential, and not DFT (47 atoms): 11 s on one shared H100.", "relaxations with the learned potential PET-MAD, and not DFT (47 atoms): 80 s on 16 vCPUs (Intel Xeon).", "r²SCAN+rVV10 single point in our DFT code, 6 runs (107 to 108 atoms): 28 to 72 s each on 16 vCPUs (AMD EPYC, AMD EPYC 9755).", "r²SCAN+rVV10 relaxation in our DFT code, 25 runs (107 atoms): 51 to 1,164 s each on 16 vCPUs (AMD EPYC, Intel Xeon, Intel Xeon 6975P-C).", "HSE06 single point in our DFT code (108 atoms): 13 s on one H200.", "HSE06 relaxation in our DFT code, 21 runs (107 atoms): 193 to 1,459 s each on 16 vCPUs (AMD EPYC, Intel Xeon, Intel Xeon 6975P-C, Intel Xeon Platinum 8259CL).", "HSE06 search for a lower electronic state in our DFT code, 7 runs (107 atoms): 1,014 to 1,870 s each on 32 vCPUs (AMD EPYC, Intel Xeon).", "r²SCAN+rVV10 search for a lower electronic state in our DFT code, 6 runs (107 atoms): 226 to 2,736 s each on 16 vCPUs (AMD EPYC, AMD EPYC 9755, Intel Xeon).", "screened hybrid single point in our DFT code (108 atoms): 24 s on one H200.", "screened hybrid single point with a search for a lower electronic state in our DFT code, 4 runs (107 atoms): 42 to 121 s each on one H100.", "rev-vdW-DF2 single point in our DFT code (108 atoms): 30 s on 16 vCPUs (AMD EPYC).", "rev-vdW-DF2 relaxation with a search for a lower electronic state in our DFT code, 4 runs (107 atoms): 176 to 472 s each on 16 vCPUs (Intel Xeon).", "r²SCAN+rVV10 spin–orbit single point in our DFT code (108 atoms): 11 s on one H200.", "r²SCAN+rVV10 spin–orbit single point with a search for a lower electronic state in our DFT code, 4 runs (107 atoms): 17 to 37 s each on one H100."]}